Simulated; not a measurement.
{"formula": "Ra(H2PO2)2", "space_group": "Ccce", "property": "band gap", "method": {"name": "HSE06, without phonons or spin–orbit coupling, but for the values that name the coupling", "program": "dft"}, "notes": ["HSE06's band edges were sought on its k-mesh, at points where the ground state's bands lie at or near their edges, and where its own levels pointed to a narrower gap. So a place that symmetry doesn't fix is usually taken from those bands, and is only rough.", "The change that spin–orbit coupling makes to the gap is from HSE06 made self-consistent with it.", "Coordinates of k are in the reciprocal axes of the conventional cell.", "The remaining notes are on the crystal's structure and ground state.", "Nearly all the compounds of Ra from which the hull is built are copies of like elements' compounds, so a missing competing phase is likelier than usual."], "values": {"band_gap_eV": 6.22, "gap_type": "indirect", "valence_top_at": "near k = (0, 0, 0.2)", "conduction_bottom_at": "zone-boundary point k = (0, 1, 0)", "least_direct_gap_eV": 6.45, "least_direct_gap_at": "zone-boundary point k = (0, 1, 0)", "band_gap_with_spin_orbit_eV": 6.2, "least_direct_gap_with_spin_orbit_eV": 6.44}, "structure": {"origin_choice": 2, "cell": {"a": 6.426, "b": 14.903, "c": 6.264}, "sites": [["Ra", "4a", 0, 0.25, 0.25], ["H", "16i", 0.1171, 0.0388, 0.6213], ["P", "8f", 0, 0.5978, 0.25], ["O", "16i", 0.147, 0.1503, 0.8919]], "relaxed_in": "r²SCAN+rVV10", "starting_structure": "a guess, made by putting other elements into another crystal's structure, with its cell estimated from like compounds, by learned potentials and a fit to DFT's volumes"}, "ground_state": {"method": "r²SCAN+rVV10", "program": "dft", "energy_above_hull_meV_per_atom": 59, "band_gap_eV": 5.13, "band_gap_with_spin_orbit_eV": 5.11, "magnetic_order": "none"}, "notes_on_the_results": {"on_the_method": {"known_error": "In our tests on 19 crystals other than halides to which it gave over 6 eV, HSE06 missed the measured gap, mostly an edge of absorption, by 0.65 eV on average, and was usually too narrow."}}, "run_times": {"this_property": ["HSE06 single point with band energies, 2 runs (22 atoms, 3×3×3 k-mesh): 21 s (bands at 5 k-points) and 22 s (bands at 2 k-points) on 16 vCPUs (Intel Xeon).", "HSE06+SOC single point with band energies (22 atoms, 3×3×3 k-mesh, bands at 2 k-points): 10 min on 32 vCPUs (Intel Xeon).", "Together these used 5.6 vCPU-hours."]}}